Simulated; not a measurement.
{"formula": "Sr4Ru4O11", "space_group": "Pm", "property": "magnetic ground state among collinear orders", "method": {"name": "r²SCAN", "program": "dft", "known_error": "On oxides and halides that come out as metals without a U in our tests, it told rightly whether a magnet has a net moment or is an antiferromagnet in 25 of 44, and gave moments to 32 of 38 that have no magnetic order. Its competing phases and elements may have used one too. Put on one zero, their energies agreed within 0.13 meV per atom in nine of ten, but about one magnetic run in fifty ended in another state."}, "notes": ["The moments are spins alone, and a site's is that within a sphere whose radius is about 0.4 of its atom's shortest bond. That holds only a third to three quarters of a 4d or 5d ion's spin.", "A label such as Ru1 counts that element's sites, in the structure's order.", "Without a U, r²SCAN can turn an insulating oxide or halide with moments into a metal.", "r²SCAN can give a metal moments that are too large, or that the real one lacks, and can choose the wrong order."], "caution": "Some of these results are doubtful; see the notes after them.", "values": {"magnetic_order": "ferromagnetic", "kind_of_order_is_decided_in_this_method": true, "net_moment_μB_per_formula_unit": 8.05, "magnetisation_T": 0.39, "site_moments_μB": {"Ru1": 1.0, "Ru2": 1.3, "O1": 0.16, "O2": 0.11, "O3": 0.14, "O4": 0.18, "O5": 0.18, "O6": 0.17, "O7": 0.18}, "spin_polarisation_at_fermi_level_percent": -95, "list_of_orders": [{"order": "parallel spins", "energy_meV_per_magnetic_atom": 0}, {"order": "spins opposed in all of the Ru2–Ru2 pairs at 3.85 Å, all of the Ru1–Ru1 pairs at 3.89 Å, none of the Ru1–Ru2 pairs at 3.92 Å, none of the Ru1–Ru1 pairs at 3.99 Å and none at 5.54 Å", "energy_meV_per_magnetic_atom": 8.3}, {"order": "spins opposed in all of the Ru2–Ru2 pairs at 3.85 Å, all of the Ru1–Ru1 pairs at 3.89 Å, none of the Ru1–Ru2 pairs at 3.92 Å, all of the Ru1–Ru1 pairs at 3.99 Å and none at 5.54 Å", "energy_meV_per_magnetic_atom": 24}]}, "structure": {"cell": {"a": 5.55, "b": 7.868, "c": 5.564, "beta": 90.17}, "sites": [["Sr", "1a", 0, 0, 0], ["Sr", "1a", 0.5003, 0, 0.4877], ["Sr", "1b", 0.0438, 0.5, 0.9835], ["Sr", "1b", 0.5416, 0.5, 0.4821], ["Ru", "2c", 0.0206, 0.2531, 0.4913], ["Ru", "2c", 0.5211, 0.2559, 0.9883], ["O", "1a", 0.0295, 0, 0.5505], ["O", "1a", 0.5175, 0, 0.9432], ["O", "1b", 0.0088, 0.5, 0.4276], ["O", "2c", 0.2438, 0.2343, 0.2113], ["O", "2c", 0.3006, 0.2892, 0.7154], ["O", "2c", 0.7401, 0.2287, 0.2684], ["O", "2c", 0.7939, 0.2843, 0.7699]], "relaxed_in": "r²SCAN", "starting_structure": "a calculated one from the Open Quantum Materials Database"}, "ground_state": {"method": "r²SCAN", "program": "dft", "energy_above_hull_meV_per_atom": 103}, "notes_on_the_results": {"notes": ["By their coarse meshes of k-points, the list's energies can be several meV off.", "The polarisation is averaged over about 0.1 eV, and is negative since it favours the minority spin.", "Another structure of this formula, one built by analogy with a form of Sr₄Fe₄O₁₁, in space group Cmmm, lies 14 meV per atom below the crystal.", "The pairs that O bridges at over 140° are Ru–O–Ru at 3.89 to 4.03 Å (159 to 166°).", "This is the lowest state found from 33 collinear starts. The list's distances and energies, per Ru, are from rougher runs with fewer k-points, on the structure relaxed from parallel spins. With the two compared states relaxed and with the full k-points, the best other state of short period lies 16.4 meV per Ru higher. An order that turns over less often, as with two layers up and two down, lies closer to parallel spins, at +7.5 meV per Ru with the full k-points, but isn't counted as the best other state. The list leaves out further states, from +34 up.", "It isn't a half-metal: the majority spin has a gap of 0.14 eV, but the Fermi level lies 0.18 eV above it.", "The ground state leaves out spin–orbit coupling, which is strong on Ru, and can change or remove the moments, and with them the order and any gap."]}}